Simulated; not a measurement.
{"formula": "PbCe2I2", "space_group": "R-3m", "property": "a calculation that gave no result", "of": {"calculation": "relaxation and ground state"}, "method": {"name": "r²SCAN+rVV10", "program": "dft"}, "structure": {"cell": {"a": 4.609, "c": 35.16}, "sites": [["Pb", "3a", 0, 0, 0], ["Ce", "6c", 0, 0, 0.3844], ["I", "6c", 0, 0, 0.2276]], "relaxed_in": null, "starting_structure": "a calculated one, made by putting other elements into a structure from the Materials Project or the Crystallography Open Database and relaxing it with the learned potential PET-OMat"}, "notes_on_the_results": {"notes": ["The electrons settled in another state when the bands were calculated."]}, "run_times": {"relaxation_and_ground_state": ["r²SCAN+rVV10 single point, 17 runs (spin-polarised): from 19 s (5 atoms, 98 k-points, light settings) to 7.1 min (10 atoms, 64 k-points, light settings) on 4 vCPUs, summing to 28 min.", "r²SCAN+rVV10 single point (10 atoms, 135 k-points, spin-polarised): 2.8 min on one H100 GPU.", "r²SCAN+rVV10 single point, 3 runs (10 atoms, spin-polarised, light settings): from 39 s (169 k-points) to 6.5 min (196 k-points) on 16 vCPUs (AMD EPYC), summing to 10 min.", "r²SCAN+rVV10 relaxation, 5 runs (5 atoms, spin-polarised): from 69 s (50 k-points, 4 steps) to 7.8 min (578 k-points, 7 steps) on 4 vCPUs, summing to 18 min.", "r²SCAN+rVV10 relaxation (10 atoms, 60 k-points, spin-polarised, 5 steps): 81 s on one H100 GPU.", "r²SCAN+rVV10 relaxation, 2 runs (10 atoms, spin-polarised): 13 min (135 k-points, 5 steps) and 21 min (60 k-points, 6 steps) on 16 vCPUs.", "r²SCAN+rVV10 single point (5 atoms, 100 k-points, light settings): 4 s on 4 vCPUs (AMD EPYC 9R45).", "r²SCAN+rVV10 relaxation, with its SCF unconverged, 2 runs (10 atoms, 60 k-points, spin-polarised): 4.9 to 16 min each on 4 vCPUs (Intel Xeon).", "r²SCAN+rVV10 relaxation, with its SCF unconverged (10 atoms, 135 k-points, spin-polarised): 4.8 min on 16 vCPUs (AMD EPYC).", "r²SCAN+rVV10 single point with band energies, 4 runs (5 atoms, 578 k-points, bands at 96 k-points, spin-polarised): 1.9 to 8.8 min each on 4 vCPUs (Intel Xeon), summing to 19 min.", "r²SCAN+rVV10 single point with band energies (5 atoms, 578 k-points, bands at 96 k-points, spin-polarised): 2.2 min on 16 vCPUs (AMD EPYC).", "Together these used 19 vCPU-hours and 4.1 min of an H100."]}}